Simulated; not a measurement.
{"formula": "FeCo2Ir", "space_group": "P4/mmm", "property": "relaxed structure and formation energy", "method": {"name": "r²SCAN", "program": "dft", "known_error": "On magnetic metals in our tests, it missed measured formation enthalpies by 0.08 eV per atom and volumes by 2% on average. Its competing phases and elements may have used any of our builds. Put on one zero, their energies agreed within 0.13 meV per atom in nine of ten, but about one magnetic run in fifty ended in another state."}, "notes": ["A learned potential took the relaxation's first steps, and DFT finished it. No distortion of lower symmetry was looked for, except any that an order of spins or orbitals brings, so the crystal may be unstable against one.", "The values with spin–orbit coupling rest on a further run, with no atom moved and the spins started along c. All the others leave it out.", "The hull is built from a list of measured and predicted phases of these elements, in the same method. Most of those were relaxed by a learned potential and then loosely by DFT, which in a few left the potential's cell as it was.", "In our tests the cohesive energies of 22 transition metals missed by 0.4 eV per atom on average, and a compound carries its elements' errors in proportion.", "The states at the Fermi level are averaged over about 0.1 eV.", "The formation energy is relative to ferromagnetic bcc Fe, ferromagnetic fcc Co (lower in r²SCAN than its usual form) and fcc Ir.", "Our list of phases has no other structure of this formula, so none was compared.", "r²SCAN puts the magnetic metals Cr, Fe and Co too low in energy beside many of their compounds, so one that has been made can seem unstable, most of all where that element is among its competing phases. In our tests, the formation energies of CoSb, Co₂P, Zr₂Co, HfCo₂, FeGe, FeSi and Cr₃Si lay about 0.1 to 0.2 eV per atom above measured ones, but those of Pt's alloys with Cr or Fe (CrPt₃, FePt, FePt₃ and Fe₃Pt) lay about as far below.", "The magnetic orders were compared without spin–orbit coupling, which is strong on Ir, and can change which is lowest.", "r²SCAN can give a metal moments that are too large, or that the real one lacks, and can choose the wrong order."], "caution": "Some of these results are doubtful; see the notes after them.", "structure": {"cell": {"a": 4.12, "c": 2.918}, "sites": [["Fe", "1a", 0, 0, 0], ["Co", "2e", 0, 0.5, 0.5], ["Ir", "1c", 0.5, 0.5, 0]], "relaxed_in": "r²SCAN", "before_relaxation": {"source": "a calculated one from the Alexandria database", "space_group": "Cmmm", "cell": {"a": 5.183, "b": 7.206, "c": 2.618}, "sites": [["Fe", "2a", 0, 0, 0], ["Co", "4f", 0.25, 0.25, 0.5], ["Ir", "2b", 0.5, 0, 0]]}}, "values": {"formation_energy_eV_per_atom": -0.075, "energy_above_hull_meV_per_atom": 40, "cohesive_energy_eV_per_atom": 5.39, "band_gap_eV": 0.0, "states_at_fermi_level_per_eV_per_atom": 0.66, "unenhanced_sommerfeld_coefficient_mJ_per_K2_per_mol_of_atoms": 1.55, "density_g_per_cm3": 12.27, "volume_Å3_per_atom": 12.38, "magnetic_order": "ferromagnetic", "kind_of_order_is_decided_in_this_method": true, "net_moment_μB_per_formula_unit": 7.93, "formation_energy_with_spin_orbit_eV_per_atom": -0.077, "band_gap_with_spin_orbit_eV": 0.0, "states_at_fermi_level_with_spin_orbit_per_eV_per_atom": 0.66, "dimensions_of_bonding": 3, "is_polar": false, "nearest_neighbours_Å": {"Co–Ir": 2.52, "Fe–Co": 2.52}, "neighbours": {"Fe": "8 Co at 2.52 Å, 4 Ir at 2.91 Å and 2 Fe at 2.92 Å", "Co": "4 Fe at 2.52 Å, 4 Ir at 2.52 Å and 6 Co (4 at 2.91 and 2 at 2.92 Å)", "Ir": "8 Co at 2.52 Å, 4 Fe at 2.91 Å and 2 Ir at 2.92 Å"}, "lowest_mixture_of_other_formulas": [{"formula": "Fe3Co4", "space_group": "I4/mmm", "share_of_atoms": 0.5, "formation_energy_eV_per_atom": -0.189, "structure_is_from": "Alexandria"}, {"formula": "FeIr7", "space_group": "Fm-3m", "share_of_atoms": 0.286, "formation_energy_eV_per_atom": -0.071, "structure_is_from": "Alexandria"}, {"formula": "Co", "share_of_atoms": 0.214}], "energy_above_that_mixture_meV_per_atom": 40}, "notes_on_the_results": {"notes": ["The crystal's relaxation moved far from the starting structure.", "The crystal's relaxation began in space group Cmmm with 4 atoms in the primitive cell, and ended within 0.03 Å of the higher symmetry of space group P4/mmm."]}, "run_times": {"relaxation_and_ground_state": ["The learned potential PET-OMat, first guess at the structure, which DFT may not use (4 atoms): 10 s on 4 vCPUs (AMD EPYC).", "r²SCAN single point, 17 runs: from 6 s (4 atoms, 900 k-points, light settings) to 47 s (8 atoms, 432 k-points, spin-polarised, light settings) on 4 vCPUs (Intel Xeon), summing to 6.1 min.", "r²SCAN single point, 7 runs (spin-polarised): from 11 s (8 atoms, 448 k-points, light settings) to 69 s (16 atoms, 480 k-points) on 16 vCPUs, summing to 2.8 min.", "r²SCAN relaxation, 10 runs (spin-polarised): from 11 s (4 atoms, 800 k-points, 6 steps) to 71 s (16 atoms, 192 k-points, 17 steps) on 16 vCPUs, summing to 5.9 min.", "r²SCAN single point with band energies (4 atoms, 4,096 k-points, bands at 634 k-points, spin-polarised): 50 s on 16 vCPUs (Intel Xeon).", "r²SCAN single point with density of states (4 atoms, 2,744 k-points, spin-polarised): 14 s on 16 vCPUs (AMD EPYC).", "r²SCAN+SOC single point with density of states (4 atoms, 2,744 k-points): 52 s on 16 vCPUs (Intel Xeon).", "Together these used 3.2 vCPU-hours."]}}